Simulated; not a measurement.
{"formula": "Y2ScPt4Ga3", "space_group": "P-4m2", "property": "Bader charges", "method": {"name": "r²SCAN, with Bader's analysis of the density", "program": "our DFT code", "known_error": "In our tests on over 100 crystals, our DFT code's and VASP's mean charges of an element differed by 0.01 e in the median, and by about 0.3 e at most, in perchlorates, where our DFT code's match a calculation with all the electrons."}, "notes": ["Sites are numbered by element in the order of the structure's list, and are given only where an element's atoms differ by 0.05 e or more.", "A Bader charge is not an oxidation state: in a salt it's usually smaller, and in an alloy it also counts how the atoms share the space.", "Our own script averages the atoms' charges, and gives any maximum of the density on a bond between two like atoms of a non-metal or metalloid to those atoms.", "Electrons between the atoms, as in an electride, count as an atom's unless the density has a maximum there.", "The values leave out spin–orbit coupling."], "values": {"mean_charges_e": {"Y": 1.82, "Sc": 1.57, "Pt": -1.47, "Ga": 0.22}, "charges_of_unlike_sites_e": {"Pt1": -0.98, "Pt2": -1.0, "Pt3": -1.95, "Ga1": 0.0, "Ga2": 0.33}, "mean_basin_volumes_Å3": {"Y": 15.7, "Sc": 10.7, "Pt": 25.3, "Ga": 15.1}}, "structure": {"cell": {"a": 4.08, "c": 11.342}, "sites": [["Y", "2g", 0, 0.5, 0.2643], ["Sc", "1a", 0, 0, 0], ["Pt", "1c", 0.5, 0.5, 0.5], ["Pt", "1d", 0, 0, 0.5], ["Pt", "2g", 0, 0.5, 0.848], ["Ga", "1b", 0.5, 0.5, 0], ["Ga", "2g", 0, 0.5, 0.6306]], "relaxed_in": "r²SCAN", "starting_structure": "a calculated one from the Alexandria database"}, "ground_state": {"method": "r²SCAN", "program": "our DFT code", "energy_above_hull_meV_per_atom": 75, "magnetic_order": "none"}, "run_times": {"this_property": ["Our DFT code, r²SCAN single point with Bader charges (10 atoms, 432 k-points): 25 s on 4 vCPUs (AMD EPYC)."]}}